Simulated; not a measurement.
{"material": "A free film of polar orthorhombic (Pca2₁) Hf0.5Zr0.5O2 with (110) faces, 8 layers of cations thick, at its crystal's own lattice, with 3 × (O replaced by 2 F) on each face of the cell", "series": ["A free film of polar orthorhombic (Pca2₁) Hf0.5Zr0.5O2 with (110) faces, 8 layers of cations thick, at its crystal's own lattice, with both faces ended alike. What changes is the ending.", "A free film of a compound in the phase polar orthorhombic (Pca2₁) with (110) faces, 8 layers of cations thick, at its crystal's own lattice, with 3 × (O replaced by 2 F) on each face of the cell. What changes is the compound.", "A free film of Hf0.5Zr0.5O2 with faces that come from the fluorite cube's {110}, 8 layers of cations thick, at its crystal's own lattice, with 3 × (O replaced by 2 F) on each face of the cell. What changes is the phase and its face.", "A free film of polar orthorhombic (Pca2₁) Hf0.5Zr0.5O2 with (110) faces, 8 layers of cations thick, at its crystal's own lattice, with n × (O replaced by 2 F) on each face of the cell. What changes is the number n."], "method": "Plane-wave PAW DFT in VASP 6.6.1, with static nuclei and a 600 eV cutoff, on a neutral periodic film of Hf8Zr8O26F12 with 14 Å of vacuum and a dipole correction. It was cut from the crystal's r²SCAN+rVV10 structure (indexed on a cell of 5.249, 5.038 and 5.061 Å at 90.0°, 90.0° and 90.0°), with a face of 5.061 × 7.274 Å at 90.0°. Hf and Zr fill alternate planes, which cross the film. Energies are on a 2×1 k-mesh that is shifted off Γ. Levels are on a 2×2 one with Γ, which can miss a band's edge, and so are HSE06's energies, as differences from r²SCAN+rVV10's. One-shot HSE06 is HSE06's energy and levels on r²SCAN+rVV10's orbitals, without self-consistency. There is no vibrational energy, substrate or electrode. The learned potential PET-MAD, with an electrostatic term of ours, relaxed 1034 arrangements of a face on 2 cuts of the crystal, with the inside held, and then 35 whole films. It also relaxed 8 starts made from the forms that like films take at another thickness or strain, in a smaller cell or in a like compound, or from its own with Hf and Zr exchanged. With steps from PET-MAD, r²SCAN+rVV10 relaxed 5 structures, and this is the lowest that keeps the phase. The others ended +0.04, +0.16, +0.33 and +0.72 eV from it. No larger cell was searched, and no other phase unless this film or a like one fell into it. Every atom was free, with no symmetry. The other functionals' values are single points on that structure and on its crystal's. By our own marks, a film keeps its phase if at most a twentieth of its middle layers' bonds break, as few are new, and as vectors they lie within 0.35 Å of the crystal's on average. A bond that moves by over 1.2 Å counts as broken.", "known_errors": ["We have no measured energy for this sort of ending.", "The crystals' ionisation energies in HSE06, one-shot or self-consistent, against 9 from photoemission on oxides and GaN: 7% off on average (our mark is 10%), and 3 are too large in size; the changes between them are 71% off (mark 50%), and 24 of 27 go the right way. This missed our marks.", "A search with twice the effort, from another seed, found a lower form, by over 0.02 J/m², in 3 of 34 films with an ending or moved ions that keep their phase. The largest gain was 0.09 J/m², or 8% of their mean surface energy.", "The records give the forms so found, but a film with no such start may have missed as much.", "In PBEsol, Quantum ESPRESSO's energies for each area differ from VASP's by 1.1% on average, in 82 of our bare films.", "On average over the 306 of our bare Hf0.5Zr0.5O2 films that had both, one-shot HSE06 differs from self-consistent HSE06 by 0.2% in the energy for each area, +0.05 eV (+0.6%) in the ionisation energy and +0.13 eV (+2.4%) in the gap."], "thickness_at_the_crystal's_density_nm": 1.45, "r²SCAN+rVV10_phase": "Of the 73 bonds that its middle has as cut, it has broken 0, and it has made 0 new. As vectors they lie 0.07 Å from the crystal's. The coordination there is 6.7. So it keeps its phase.", "energies": {"about": "The film's energy over that of its crystal and the gases, for the area of its two faces, so it's their mean. The cell takes up 12 HF and gives off 6 H2O, as free molecules at 0 K.", "surface_energy_J_per_m2": {"r²SCAN+rVV10": -1.011, "r²SCAN": -1.184, "PBEsol": -0.977, "LDA": -1.09, "one-shot HSE06": -1.06}, "the_compound's_usual_phase": "monoclinic (P2₁/c)", "the_film's_energy_over_that_phase's_crystal_and_the_gases_meV_per_cation": {"r²SCAN+rVV10": -251.0, "r²SCAN": -284.7, "PBEsol": -224.9, "LDA": -269.1, "one-shot HSE06": -237.7}, "its_own_crystal's_part_of_that_meV_per_cation": {"r²SCAN+rVV10": 39.3, "r²SCAN": 55.3, "PBEsol": 55.8, "LDA": 43.9, "one-shot HSE06": 66.7}, "coverage": "8.15 × (O replaced by 2 F) per nm²", "energy_of_the_change_from_the_bare_film_eV": {"for": "each (O replaced by 2 F)", "r²SCAN+rVV10": -2.278, "r²SCAN": -2.226, "PBEsol": -1.967, "LDA": -2.201, "one-shot HSE06": -2.031, "methods_agree_on_the_sign": "yes"}}, "r²SCAN+rVV10_stress": {"about": "The film's stress beyond its crystal's, as the mean of its two faces. It's positive where a face would shrink, and x is along the cell's first axis.", "surface_stress_N_per_m": {"xx": -0.43, "yy": -0.58, "xy": -0.22}}, "r²SCAN+rVV10_polarisation": {"cations'_mean_shift_against_the_anions_along_x_y_and_the_normal_A": {"in_the_crystal": [-0.289, 0.0, 0.0], "in_the_film's_middle": [-0.269, 0.001, -0.006]}, "about_that_shift": "The film's is the crystal's, plus the mean change in each middle cation's offset from the centre of the 8 anions that are its nearest in the unstrained crystal.", "that_shift_in_the_middle_along_the_crystal's_as_percent_of_it": 93}, "levels_eV": {"the_top's_vacuum_over_the_bottom's": {"r²SCAN+rVV10": -0.15, "r²SCAN": -0.15, "PBEsol": -0.15, "LDA": -0.14}, "about_the_edges": "Against the vacuum beside each face. The film's own edges are its last filled and first empty levels, wherever in the film they lie. The crystal's edges are those of the bulk, placed by the mean potential at the middle layers' cations, so they leave out surface states and confinement.", "the_film's_own_edges": {"r²SCAN+rVV10": {"top": {"ionisation_energy": 9.25, "electron_affinity": 4.56}, "bottom": {"ionisation_energy": 9.41, "electron_affinity": 4.72}, "gap": 4.69}, "one-shot HSE06": {"top": {"ionisation_energy": 10.0, "electron_affinity": 4.07}, "bottom": {"ionisation_energy": 10.16, "electron_affinity": 4.22}, "gap": 5.94}}, "the_crystal's_edges": {"r²SCAN+rVV10": {"top": {"ionisation_energy": 9.18, "electron_affinity": 4.6}, "bottom": {"ionisation_energy": 9.34, "electron_affinity": 4.76}, "gap": 4.58}, "one-shot HSE06": {"top": {"ionisation_energy": 9.93, "electron_affinity": 4.11}, "bottom": {"ionisation_energy": 10.09, "electron_affinity": 4.26}, "gap": 5.83}}, "change_in_the_crystal's_ionisation_energy_from_the_bare_film_as_the_faces'_mean": {"r²SCAN+rVV10": 3.1, "one-shot HSE06": 3.1, "methods_agree_on_the_sign": "yes"}}, "r²SCAN+rVV10_structure": {"about": "Coordinations are Hoppe's effective ones, with their weighted bond lengths. An anion's charge is Bader's, with its hydrogens'. A face's anions are those down to 1.2 Å under its outer layer of cations.", "space_group_within_0.05_A": "P1", "its_cut_leaves_two_like_faces": false, "the_crystal": {"coordination": 6.8, "bond_A": 2.139, "bader_charge_e": 2.67, "anions": ["4 O on 3 cations at 2.11 Å, -1.33 e", "4 O on 4 cations at 2.18 Å, -1.34 e"]}, "layers_of_cations_from_the_top": {"coordination": [6.5, 7.0, 6.6, 6.7, 6.8, 6.6, 6.8, 6.3], "bond_A": [2.101, 2.128, 2.141, 2.127, 2.146, 2.124, 2.125, 2.067], "bader_charge_e": [2.78, 2.7, 2.69, 2.66, 2.68, 2.65, 2.72, 2.75]}, "each_face's_anions_and_any_foreign_ones_inside": {"top": ["1 F on 1 cation at 1.88 Å, -0.65 e", "5 F on 2 cations at 2.14 Å, -0.75 e", "2 O on 4 cations at 2.16 Å, -1.32 e"], "bottom": ["1 F on 1 cation at 1.88 Å, -0.65 e", "5 F on 2 cations at 2.10 Å, -0.74 e", "2 O on 4 cations at 2.19 Å, -1.34 e"]}, "cell_A": [[5.061, 0.0, 0.0], [0.0, 7.274, 0.0], [0.0, 0.0, 32.0]], "fractional_positions": {"F": "0.3461 0.5130 0.7807; 0.9115 0.3562 0.7301; 0.9614 0.7381 0.7240; 0.4599 0.7815 0.7194; 0.4407 0.2638 0.7148; 0.0625 0.1136 0.6759; 0.6261 0.4420 0.3057; 0.1009 0.2271 0.2920; 0.4793 0.7412 0.2745; 0.6130 0.1119 0.2684; 0.9703 0.7696 0.2658; 0.1981 0.0331 0.2193", "Zr": "0.2431 0.5272 0.7244; 0.7398 0.7635 0.6683; 0.2501 0.0467 0.6149; 0.7465 0.2454 0.5556; 0.2398 0.5319 0.5000; 0.7401 0.7223 0.4402; 0.2450 0.0072 0.3875; 0.7467 0.1935 0.3291", "O": "0.5002 0.5297 0.6730; 0.9943 0.5052 0.6644; 0.5923 0.0174 0.6538; 0.0979 0.8072 0.6345; 0.5008 0.3061 0.6121; 0.9999 0.2727 0.6073; 0.5910 0.7015 0.6070; 0.4937 0.0122 0.5624; 0.0871 0.6083 0.5610; 0.9945 0.9863 0.5573; 0.5930 0.4925 0.5361; 0.1024 0.2851 0.5203; 0.4897 0.7873 0.4967; 0.6021 0.1649 0.4936; 0.9895 0.7670 0.4925; 0.4948 0.4871 0.4483; 0.1043 0.0941 0.4481; 0.9916 0.4682 0.4436; 0.6094 0.9731 0.4204; 0.1059 0.7641 0.4083; 0.4995 0.2695 0.3820; 0.9975 0.2410 0.3792; 0.5906 0.6485 0.3782; 0.0759 0.5667 0.3368; 0.4889 0.9733 0.3341; 0.9884 0.9481 0.3321", "Hf": "0.7342 0.2818 0.6691; 0.2490 0.5341 0.6158; 0.7403 0.7622 0.5497; 0.2425 0.0181 0.5047; 0.7431 0.2399 0.4371; 0.2398 0.4967 0.3895; 0.7594 0.7107 0.3226; 0.2470 0.9697 0.2757"}}, "notes_on_the_results": {"doubts": ["It lies on another cut of the crystal than the one that breaks the fewest bonds, on which it ended higher or left its phase. Its cut leaves part of a rumpled layer on each face, so each of its layers here joins parts of two. Like films may lie on either cut, and a difference between them can be mainly due to that.", "The bare film that its change counts from lies on another cut of the crystal, so that change includes rearranging the film from one cut to the other."]}, "run_times": ["a crystal's r²SCAN+rVV10 relaxation in VASP, with steps from PET-MAD, 2 runs (12 atoms): 219 to 255 s each on 16 vCPUs (AMD EPYC).", "a search of the faces with the learned potential PET-MAD, 6 runs (48 to 54 atoms): 135 to 306 s each on 16 vCPUs (AMD EPYC, Intel Xeon).", "a film's r²SCAN+rVV10 relaxation in VASP, with steps from PET-MAD, 6 runs (48 to 54 atoms): 415 to 898 s each on 16 vCPUs (AMD EPYC, Intel Xeon).", "relaxations with the learned potential PET-MAD, 6 runs (48 to 54 atoms): 30 to 72 s each on 8 vCPUs (AMD EPYC, Intel Xeon).", "a film's single points in VASP, in r²SCAN+rVV10, r²SCAN, PBEsol and the LDA, with Bader's charges by critic2, 2 runs (48 to 54 atoms): 600 to 656 s each on 16 vCPUs (AMD EPYC, Intel Xeon).", "a film's one-shot HSE06 single point in VASP, after one in r²SCAN+rVV10, 2 runs (48 to 54 atoms): 728 to 1,074 s each on 16 vCPUs (AMD EPYC).", "a crystal's single points in VASP, in r²SCAN+rVV10, r²SCAN, PBEsol and the LDA, with Bader's charges by critic2 (12 atoms): 133 s on 8 vCPUs (AMD EPYC).", "a crystal's one-shot HSE06 single point in VASP, after one in r²SCAN+rVV10, 3 runs (12 atoms): 177 to 210 s each on 8 vCPUs (AMD EPYC).", "a crystal's single points in VASP, in r²SCAN+rVV10, r²SCAN, PBEsol and the LDA, with Bader's charges by critic2, 2 runs (12 atoms): 215 to 322 s each on 16 vCPUs (AMD EPYC).", "a film's HSE06 single point in VASP, after one in r²SCAN+rVV10 (48 atoms): 4,729 s on 32 vCPUs (AMD EPYC).", "a crystal's HSE06 single point in VASP, after one in r²SCAN+rVV10 (12 atoms): 884 s on 32 vCPUs (AMD EPYC).", "a molecule's r²SCAN+rVV10 relaxation in VASP, and its single points in the other functionals, 2 runs (2 to 3 atoms): 457 to 496 s each on 16 vCPUs (AMD EPYC)."]}